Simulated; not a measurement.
{"formula": "LaCo13", "space_group": "Fm-3c", "property": "Bader charges", "method": {"name": "r²SCAN, with Bader's analysis of the density", "program": "our DFT code", "known_error": "In our tests on over 100 crystals, our DFT code's and VASP's mean charges of an element differed by 0.01 e in the median, and by about 0.3 e at most, in perchlorates, where our DFT code's match a calculation with all the electrons."}, "notes": ["A Bader charge is not an oxidation state: in a salt it's usually smaller, and in an alloy it also counts how the atoms share the space.", "Our own script averages the atoms' charges, and gives any maximum of the density on a bond between two like atoms of a non-metal or metalloid to those atoms.", "Electrons between the atoms, as in an electride, count as an atom's unless the density has a maximum there.", "The remaining notes are on the crystal's structure and ground state.", "r²SCAN can give a metal moments that are too large, or that the real one lacks, and can choose the wrong order."], "structure": {"cell": {"a": 11.214}, "sites": [["La", "8a", 0.25, 0.25, 0.25], ["Co", "8b", 0, 0, 0], ["Co", "96i", 0, 0.118, 0.1782]], "relaxed_in": "r²SCAN", "starting_structure": "a measured one from the Crystallography Open Database"}, "values": {"mean_charges_e": {"La": 1.58, "Co": -0.12}, "mean_basin_volumes_Å3": {"La": 19.9, "Co": 12.0}}, "ground_state": {"method": "r²SCAN", "program": "our DFT code", "energy_above_hull_meV_per_atom": 0, "magnetic_order": "ferromagnetic"}, "run_times": {"this_property": ["Our DFT code, r²SCAN single point with Bader charges (28 atoms, 7×7×7 k-mesh, spin-polarised): 67 s on 16 vCPUs (AMD EPYC)."]}}